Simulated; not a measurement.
{"property": "adsorption energy", "adsorbate": "ZrCp(NMe2)3", "adsorbate_name": "(cyclopentadienyl)tris(dimethylamido)zirconium", "adsorbate_formula": "C11H23N3Zr", "surface": "bare monoclinic ZrO₂(-111)", "series": ["Adsorption of compounds of Zr on bare monoclinic ZrO₂(-111), changing the ligands", "Adsorption of ZrCp(NMe2)3 on bare oxides, changing the oxide", "Adsorption of ZrCp(NMe2)3 on monoclinic ZrO₂(-111), changing how the surface is ended"], "definition": "The energy of the slab with one adsorbate, less those of the relaxed clean slab and the free adsorbate, so that a negative one means binding. It has no zero-point, thermal or spin–orbit term.", "method": "Plane-wave PAW DFT, with a dipole correction and Gaussian smearing of 0.01 eV, extrapolated to none. r²SCAN+rVV10 relaxed the slabs at a cutoff of 570 eV with the Γ point. rev-vdW-DF2, RPBE-D3, HSE06-D3 and ωB97M-V are self-consistent single points on those structures, at 510 eV (570 for ωB97M-V). D3 is the dftd3 library's, with zero damping for RPBE and Becke–Johnson damping for HSE06. The free adsorbate is in a box, at Γ, relaxed from a conformer that the learned potential OrbMol chose. The DFT code's cutoffs are the middle of a smooth edge, and its single points have its search for lower electronic states. The slab's runs have no spin, and that with the adsorbate was tested for a magnetic state.", "slab": "The slab was cut from the bulk crystal, with 3 trilayers, of which the lowest is held. Its back is bare and relaxed. Its cell has 72 O and 36 Zr, and one adsorbate on one side, which is 0.75 per nm².", "search": "The learned potential PET-MAD with D3 and another learned potential proposed poses from 240 starts and 48 further moves. DFT took a few steps in 15 trials, and went on to relax 5. The search was for the whole molecule, and didn't look for its reactions, whose products may lie much lower. Whichever whole structure was lowest was relaxed further, with a tolerance of 0.005 eV/Å. DFT also started from the structure that was found for HfCp(NMe2)3 on the same slab, with its metal replaced. A further search with PET-MAD, from 80 more starts, let the molecule's ligands slip on its metal, and DFT's trials include its best whole poses. Starts were put in contact, so a barrier may lie between the gas and a structure here.", "known_errors": "Against 25 measured energies of small molecules on bare MgO, TiO₂ and ZnO, r²SCAN+rVV10 passed our check. It missed them by 0.12 eV on average (20% of their mean), always binding too strongly, and changes between like cases by 0.08 eV (23%). The other methods' errors in the energies were 9% in rev-vdW-DF2, 17% in RPBE-D3, 24% in HSE06-D3 and 19% in ωB97M-V. None of those adsorbates had Zr, so this case counts as unchecked. In 76 adsorptions of molecules on silicon and, less often, its oxide and nitride, mostly weak ones, the mean differences from our values corrected to CCSD(T) were 8% (0.05 eV) for r²SCAN+rVV10, 10% for rev-vdW-DF2, 12% for ωB97M-V, 15% for RPBE-D3 and 17% for HSE06-D3. In 70 random cases, two searches that were at least as thorough as this one differed by over 0.05 eV in five (by up to 1.2 eV, or about 50%), and in a sixth only one of them found a minimum with the molecule whole. So a lower structure is missed in a few per cent or more. In 25 cases, 1.3 to 2 times the area moved the energy by 0.02 eV on average (1%), and 0.19 at most. In 27 cases on nine crystalline faces, a slab half as thick again moved it by 0.01 eV on average (1%) and 0.08 at most, but on rutile TiO₂(110) the thickness moved it by up to 0.3 eV (12%).", "adsorption_energy_eV": {"r²SCAN+rVV10": -2.82, "rev-vdW-DF2": -2.21, "RPBE-D3": -2.04, "HSE06-D3": -3.07, "ωB97M-V": -3.19}, "agreement": "The 5 functionals agree on the sign. They span 1.15 eV, or 41% of r²SCAN+rVV10's value.", "log10_of_the_desorption_rate_per_s": {"about": "Only an estimate, which takes the binding energy for the barrier. Its prefactor of 1e16 per second is assumed, and could be off by two or three powers of ten. Each 0.1 eV of error in the energy is about another, and r²SCAN+rVV10 mostly binds too strongly, so the true rate is probably higher, and may lie outside the range. A reaction may come first.", "150 °C": {"r²SCAN+rVV10": -18, "range_over_the_functionals": [-22, -8]}, "300 °C": {"r²SCAN+rVV10": -9, "range_over_the_functionals": [-12, -2]}}, "in_r²SCAN+rVV10": {"geometry": {"about": "A bond here is a distance within 0.4 Å of the sum of two covalent radii, or 0.3 Å with H.", "binding": "Its Zr is bonded to 2 O of the surface; 2 of its N are each bonded to 1 Zr of the surface; 1 of its C is bonded to 1 Zr of the surface.", "bonds_to_the_surface": {"adsorbate Zr (which had bonds to 5 C and 3 N) to surface O (which had bonds to 2 Zr)": {"ang": [2.2], "bond_index_ICOBI": [0.53]}, "adsorbate N (which had bonds to 2 C and 1 Zr) to surface Zr (which had bonds to 6 O)": {"ang": [2.34, 2.36], "bond_index_ICOBI": [0.44, 0.45]}, "adsorbate Zr (which had bonds to 5 C and 3 N) to surface O (which had bonds to 3 Zr)": {"ang": [2.42], "bond_index_ICOBI": [0.35]}, "adsorbate C (which had bonds to 3 H and 1 N) to surface Zr (which had bonds to 6 O)": {"ang": [2.88], "bond_index_ICOBI": [0.08]}}, "height_of_its_lowest_N_over_the_outermost_O_ang": 1.08, "its_most_changed_bonds_free_and_adsorbed_ang": {"Zr–N": [[2.073, 2.401], [2.061, 2.306], [2.061, 2.139]], "Zr–C": [[2.585, 2.635], [2.536, 2.581], [2.561, 2.601], [2.567, 2.604]], "C–N": [[1.445, 1.471], [1.446, 1.468], [1.446, 1.461], [1.444, 1.456]]}, "largest_move_in_the_slab_but_for_H_ang": {"O": 0.31}, "shortest_distance_to_its_periodic_images_ang": 3.92}, "parts_of_the_energy_eV": {"straining_the_slab": 1.49, "straining_the_adsorbate": 3.19, "between_its_periodic_images_without_the_slab": -0.01, "joining_the_two_in_those_shapes": -7.49}, "rVV10's_term_within_the_whole_eV": -1.19, "bader_charges_e": {"net_on_the_adsorbate's_atoms": 0.09, "at_its_closest_bonds_before_and_after": {"surface O (which had bonds to 2 Zr)": [-1.21, -1.31], "adsorbate N (which had bonds to 2 C and 1 Zr)": [-1.24, -1.24], "adsorbate Zr (which had bonds to 5 C and 3 N)": [2.31, 2.41], "surface O (which had bonds to 3 Zr)": [-1.36, -1.38]}}, "dipole_of_the_free_adsorbate_debye": 0.41, "shift_of_the_vacuum_level_on_adsorption_eV": -0.63, "other_relaxed_structures": [{"binding": "Its Zr is bonded to 1 O of the surface; 3 of its N are each bonded to 1 Zr of the surface.", "closest_bonds": ["adsorbate Zr (which had bonds to 5 C and 3 N) to surface O (which had bonds to 3 Zr), 2.13 Å", "adsorbate N (which had bonds to 2 C and 1 Zr) to surface Zr (which had bonds to 6 O), 2.40 Å"], "energy_from_the_same_zero_eV": -2.75}], "structure": {"about": "In Å, from the slab's nearest atom, with z along the outward normal.", "cell_ang": [[11.97, 0.0, 0.0], [-4.981, 11.115, 0.0], [0.0, 0.0, 33.0]], "adsorbate": ["Zr -1.33 -0.67 1.62", "C -0.51 0.50 3.82", "C -1.01 -0.74 4.24", "C -0.19 -1.75 3.70", "C 0.84 -1.13 2.95", "C 0.65 0.26 3.04", "H -0.93 1.45 4.08", "H -1.87 -0.87 4.87", "H -0.30 -2.81 3.87", "H 1.65 -1.61 2.43", "H 1.26 1.00 2.55", "C -3.73 -1.90 3.42", "N -3.32 -1.16 2.23", "C -4.54 -0.95 1.47", "H -4.25 -1.25 4.14", "H -4.43 -2.71 3.15", "H -2.89 -2.37 3.92", "H -4.48 -0.04 0.86", "H -4.82 -1.82 0.84", "H -5.40 -0.78 2.13", "C 0.27 -3.48 1.07", "N -1.09 -2.97 0.99", "C -1.89 -3.91 1.79", "H 0.99 -2.78 0.62", "H 0.61 -3.62 2.10", "H 0.36 -4.49 0.63", "H -1.61 -3.90 2.85", "H -2.95 -3.70 1.71", "H -1.72 -4.95 1.45", "C -0.81 2.59 1.67", "N -1.79 1.57 1.30", "C -3.07 2.04 1.83", "H -1.07 3.56 1.20", "H -0.80 2.79 2.75", "H 0.19 2.32 1.34", "H -3.92 1.55 1.36", "H -3.20 3.11 1.64", "H -3.15 1.87 2.91"], "nearest_atoms_of_the_slab": ["O 0.00 0.00 0.00", "O -0.84 -4.65 -1.33", "Zr -1.51 1.25 -1.00", "Zr -4.52 -0.37 -1.47", "O -6.21 -3.46 -0.13", "Zr -2.01 -2.87 -1.19", "Zr 1.12 -4.06 -1.62", "O -2.54 -0.72 -0.47", "O -0.03 -2.26 -1.53", "O -3.27 -4.46 -0.61", "O -2.59 3.14 -0.74", "O -0.12 2.79 -1.12", "O -6.47 -0.89 -1.10", "Zr -1.37 4.64 -1.35", "O -5.66 1.44 -1.20", "O -0.55 -7.11 -0.16", "Zr -2.12 -6.29 -1.07", "O 3.02 -4.47 -0.71", "O -4.04 -2.34 -1.99", "Zr 1.18 -0.61 -1.60", "O 3.05 -0.67 -0.55", "O 2.36 -2.46 -2.29", "O 1.54 -6.04 -2.15", "Zr -4.49 3.13 -1.60", "O 0.68 5.14 -1.25", "Zr -5.12 -4.30 -1.57", "Zr 1.80 3.34 -1.59", "O -3.30 1.18 -2.22"]}}, "orbital_levels_from_the_vacuum_eV": {"about": "A thin slab's edges differ from a thick crystal's, and may be those of either face. An empty level within 1.2 eV of the vacuum is left out.", "r²SCAN+rVV10": {"clean_slab_over_the_whole_zone": {"highest_filled": -6.85, "lowest_empty": -2.74}, "free_adsorbate": {"highest_filled": -4.51}, "with_the_adsorbate_on_the_mesh": {"highest_filled": -4.95, "lowest_empty": -2.12, "shares_of_those_on_the_adsorbate": [0.96, 0.02]}}, "HSE06": {"clean_slab_over_the_whole_zone": {"highest_filled": -7.54, "lowest_empty": -2.34}, "free_adsorbate": {"highest_filled": -5.11}, "with_the_adsorbate_on_the_mesh": {"highest_filled": -5.47, "lowest_empty": -1.75, "shares_of_those_on_the_adsorbate": [0.96, 0.02]}}}, "runs_below": "They are those on the slab with its adsorbate, and any that ran out of memory. The references' had like inputs, and are left out with their warnings. The first steps were stopped after six on purpose, which the DFT code can call a failure.", "run_times": ["run in the DFT code that needed more memory, 4 runs: 65 to 1,865 s each on 8 vCPUs (AMD EPYC, AMD EPYC 9755).", "relaxations with a learned potential, and not DFT (146 atoms): 64 s on one shared H100.", "search for poses with the learned potential PET-MAD-S 1.6.0 and D3, 2 runs (146 atoms): 2,238 to 2,592 s each on 16 vCPUs (AMD EPYC).", "r²SCAN+rVV10 first steps from several poses in the DFT code, 4 runs (146 atoms): 312 to 667 s each on 8 vCPUs (AMD EPYC).", "r²SCAN+rVV10 relaxation, 6 runs (146 atoms): 147 to 590 s each on 8 vCPUs (AMD EPYC, AMD EPYC 9755).", "r²SCAN+rVV10 single point, 2 runs (146 atoms): 320 to 383 s each on 16 vCPUs (AMD EPYC 9755).", "rev-vdW-DF2 and RPBE single points (146 atoms): 73 s on 8 vCPUs (AMD EPYC 9755).", "HSE06 single point (146 atoms): 1,176 s on 8 vCPUs (AMD EPYC 9755).", "ωB97M-V single point (146 atoms): 2,053 s on 16 vCPUs (AMD EPYC 9755)."]}